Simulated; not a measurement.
{"material": "AlN with Be on 16.7% of the cation sites and Zr on 16.7% of the cation sites, stress-free", "wanted": "its permittivity, stiffness and piezoelectric constants", "series": ["AlN with 8 X on cation sites and 8 Zr on cation sites, in a cell of 48 formula units, stress-free: the element X changes", "AlN with 8 Be on cation sites and 8 X on cation sites, in a cell of 48 formula units, stress-free: the element X changes", "AlN with n Be on cation sites and n Zr on cation sites, in a cell of 48 formula units, stress-free: the number n changes"], "method": "Plane-wave PAW DFT in our DFT code, at 0 K, in a neutral periodic cell of 48 formula units, Al32Be8Zr8N48, with a smooth cutoff centred at 570 eV (510 in HSE06). Structures were searched with the learned potential PET-MAD, and relaxed on the forces of r²SCAN+rVV10. The cations are in one fixed quasi-random arrangement. The cell's a and c are relaxed, and it keeps its hexagonal shape. Values in r²SCAN, PBEsol, LDA and HSE06 are each relaxed again in that functional, on its own lattice. Gaps are between the last filled and the first empty level on four k-points that include Γ, after a search for lower electronic states. Optical permittivities and Born charges are by perturbation theory, on k-points that our DFT code refines. The ions' harmonic response, the stiffness and the Berry phases are by finite differences on the k-point (¼, ¼, ¼), and in HSE06 on those four points.", "definitions": "Permittivities are relative and at fixed strain, stiffnesses are at fixed field, and piezoelectric constants are the proper ones. All are those of one domain, with no part from moving walls, hopping defects or a change of phase. Axis 3 is c, from a cation to the anion that it bonds along c, and the tensors are averaged about it. d33f = e33/C33 and e31f = e31 − e33·C13/C33 are a clamped film's, kt² = e33²/(e33² + ε₀·ε33·C33), and the sound speed is the longitudinal one at open circuit. The effective polar frequency is that at which one vibration with all the Born charges' strength would give the ions' part of the permittivity. The shifts are means along axis 3, for a field or a strain along it, and linearity is tested only there. Coordinations are Hoppe's effective ones.", "known_errors": ["Mean errors of r²SCAN+rVV10 against measurements at room temperature, with marks that were set beforehand: undoped wurtzites' stiffness, 5% on 15 values (mark 10%); undoped wurtzites' piezoelectric constants, 17% on 6 values (mark 20%); undoped wurtzites' static permittivity, 8% on 5 values (mark 15%); AlScN's stiffness, 5% on 14 values (mark 10%) and 8% on 6 changes with doping (mark 50%); AlScN's piezoelectric constants e, 10% on 11 values (mark 20%) and 22% on 2 changes with doping (mark 50%); AlScN's piezoelectric constants d, 13% on 7 values (mark 30%); d33 in wurtzite alloys other than AlScN, 57% on 4 values (mark 30%), which misses; their gain in d33, 37% on 6 changes with doping (mark 50%); AlN alloys' coupling, 36% on 7 values (mark 30%) and 65% on 2 changes with doping (mark 50%), which misses; AlN alloys' sound speed, 6% on 5 values (mark 7%) and 20% on 3 changes with doping (mark 50%); AlN alloys' static permittivity, 19% on 8 values (mark 20%); wurtzites' optical permittivity, 12% on 11 values (mark 10%) and 37% on 5 changes with doping (mark 50%), which misses.", "For AlN and its alloys alone, the sizes were off by these amounts: static permittivity −35 to +15% (9 values); constants e −13 to +24% (14 values); constants d −22 to +28% (9 values); coupling −4 to +94% (7 values); stiffness −16 to +14% (19 values); optical permittivity −6 to −3% (3 values).", "Most alloys' measured values are films' or resonators', and laboratories differ by up to about half, so that error may not all be the method's. Strained films, GaN's piezoelectric constants and hosts other than AlN, GaN and ZnO weren't checked against measurements.", "Against denser k-meshes, in three alloys, the semilocal permittivities, stiffnesses and e33 moved by 0.2% at most, and the shears' e by under 2%.", "In 8 polar cells VASP, along our DFT code's patterns of shifts, differed on average by 12.6% in the ions' part of ε33, 1.2% in e33 and 0.3% in C33.", "In 12 nitride alloys, the standard deviation between two or three quasi-random arrangements was 0 to 8% in e33, 1 to 12% in d33f and 0 to 5% in ε33."], "phases": {"wurtzite": {"static_permittivity_33": {"r²SCAN+rVV10": 15.61, "r²SCAN": 15.28, "PBEsol": 17.57, "LDA": 16.89, "HSE06": 15.21}, "static_permittivity_11": {"r²SCAN+rVV10": 10.86, "r²SCAN": 10.87, "PBEsol": 11.22, "LDA": 10.95, "HSE06": 10.7}, "optical_permittivity_33": {"r²SCAN+rVV10": 5.25, "r²SCAN": 5.23, "PBEsol": 5.79, "LDA": 5.71, "HSE06": 5.03}, "optical_permittivity_11": {"r²SCAN+rVV10": 5.06, "r²SCAN": 5.04, "PBEsol": 5.54, "LDA": 5.48, "HSE06": 4.86}, "e33_C_per_m2": {"r²SCAN+rVV10": 2.34, "r²SCAN": 2.34, "PBEsol": 2.41, "LDA": 2.47, "HSE06": 2.45}, "e31_C_per_m2": {"r²SCAN+rVV10": -0.42, "r²SCAN": -0.47, "PBEsol": -0.5, "LDA": -0.57, "HSE06": -0.48}, "e15_C_per_m2": {"r²SCAN+rVV10": -0.15, "r²SCAN": -0.11, "PBEsol": -0.21, "LDA": -0.24, "HSE06": -0.12}, "d33_pm_per_V": {"r²SCAN+rVV10": 13.3, "r²SCAN": 13.2, "PBEsol": 15.7, "LDA": 15.6, "HSE06": 14.2}, "d31_pm_per_V": {"r²SCAN+rVV10": -4.9, "r²SCAN": -4.9, "PBEsol": -5.8, "LDA": -5.9, "HSE06": -5.3}, "d15_pm_per_V": {"r²SCAN+rVV10": -1.4, "r²SCAN": -1.1, "PBEsol": -2.1, "LDA": -2.3, "HSE06": -1.1}, "d33f_pm_per_V": {"r²SCAN+rVV10": 8.64, "r²SCAN": 8.66, "PBEsol": 9.71, "LDA": 9.5, "HSE06": 9.17}, "e31f_C_per_m2": {"r²SCAN+rVV10": -1.54, "r²SCAN": -1.56, "PBEsol": -1.74, "LDA": -1.86, "HSE06": -1.66}, "thickness_coupling_kt2_percent": {"r²SCAN+rVV10": 12.8, "r²SCAN": 13.0, "PBEsol": 13.1, "LDA": 13.6, "HSE06": 14.3}, "C33_GPa": {"r²SCAN+rVV10": 271, "r²SCAN": 270, "PBEsol": 248, "LDA": 260, "HSE06": 267}, "C11_GPa": {"r²SCAN+rVV10": 300, "r²SCAN": 300, "PBEsol": 292, "LDA": 307, "HSE06": 302}, "C12_GPa": {"r²SCAN+rVV10": 137, "r²SCAN": 133, "PBEsol": 139, "LDA": 148, "HSE06": 136}, "C13_GPa": {"r²SCAN+rVV10": 129, "r²SCAN": 126, "PBEsol": 128, "LDA": 135, "HSE06": 128}, "C44_GPa": {"r²SCAN+rVV10": 106, "r²SCAN": 106, "PBEsol": 98, "LDA": 102, "HSE06": 108}, "sound_speed_along_c_km_per_s": {"r²SCAN+rVV10": 9.07, "r²SCAN": 9.08, "PBEsol": 8.69, "LDA": 8.82, "HSE06": 9.08}, "gap_eV": {"r²SCAN+rVV10": 2.56, "r²SCAN": 2.6, "PBEsol": 2.16, "LDA": 2.09, "HSE06": 3.45}, "lattice_constants_A": {"r²SCAN+rVV10": [3.172, 4.91], "r²SCAN": [3.177, 4.919], "PBEsol": [3.177, 4.899], "LDA": [3.153, 4.857], "HSE06": [3.175, 4.894]}, "what_explains_them_in_r²SCAN+rVV10": {"c_over_a": 1.548, "mean_u": 0.3907, "least_and_most_buckling_of_a_column_A": [0.29, 0.71], "volume_per_cation_site_A3": 21.39, "density_g_per_cm3": 3.78, "by_element": {"Al": {"coordination": 4.0, "bond_A": 1.895, "bader_charge_e": 2.49, "born_charge_11_33_e": [2.62, 2.78], "shift_against_N_pm_per_MV_per_cm": 0.3, "shift_against_N_pm_per_percent_of_strain": 1.09}, "Be": {"coordination": 3.6, "bond_A": 1.809, "bader_charge_e": 1.73, "born_charge_11_33_e": [1.85, 1.89], "shift_against_N_pm_per_MV_per_cm": 0.5, "shift_against_N_pm_per_percent_of_strain": 0.18}, "Zr": {"coordination": 4.0, "bond_A": 2.061, "bader_charge_e": 2.29, "born_charge_11_33_e": [3.87, 4.43], "shift_against_N_pm_per_MV_per_cm": 0.68, "shift_against_N_pm_per_percent_of_strain": 2.47}, "N": {"coordination": 3.8, "bond_A": 1.903, "bader_charge_e": -2.33, "born_charge_11_33_e": [-2.7, -2.9]}}, "largest_shear_stress_that_the_held_shape_leaves_GPa": 0.9, "effective_polar_frequency_11_33_per_cm": [563, 450], "ions'_part_of_the_permittivity_33": {"linear": 10.35, "between fields of ±1 MV/cm": 10.46}, "with_the_ions_clamped": {"e33_C_per_m2": -0.52, "C33_GPa": 425}, "ions'_part_of_e33_C_per_m2": {"linear": 2.86, "between strains of ±0.5%": 2.87}}}}, "changes": {"from": "AlN, stress-free", "the wurtzite phase's static permittivity along c": {"r²SCAN+rVV10": 6.46, "r²SCAN": 6.11, "PBEsol": 7.78, "LDA": 7.36, "HSE06": 6.06, "methods_agree_on_the_sign": "yes"}, "the wurtzite phase's e33, in C/m²": {"r²SCAN+rVV10": 0.83, "r²SCAN": 0.88, "PBEsol": 0.82, "LDA": 0.83, "HSE06": 0.92, "methods_agree_on_the_sign": "yes"}, "the wurtzite phase's d33 with its plane clamped, in pm/V": {"r²SCAN+rVV10": 4.72, "r²SCAN": 4.85, "PBEsol": 5.23, "LDA": 5.07, "HSE06": 5.15, "methods_agree_on_the_sign": "yes"}, "the wurtzite phase's thickness coupling kt², in %": {"r²SCAN+rVV10": 6.0, "r²SCAN": 6.6, "PBEsol": 5.5, "LDA": 5.7, "HSE06": 7.2, "methods_agree_on_the_sign": "yes"}, "the wurtzite phase's C33, in GPa": {"r²SCAN+rVV10": -113, "r²SCAN": -114, "PBEsol": -106, "LDA": -111, "HSE06": -114, "methods_agree_on_the_sign": "yes"}}, "r²SCAN+rVV10_structure_of_the_wurtzite_phase": {"cell_A": [[9.517, 0.0, 0.0], [0.0, 10.989, 0.0], [0.0, 0.0, 9.819]], "fractional_positions": {"Al": "0.9888 0.0047 0.9994; 0.1677 0.2387 0.0035; 0.0048 0.1648 0.2523; 0.9925 0.0046 0.5016; 0.1685 0.2400 0.5029; 0.0027 0.1689 0.7510; 0.1785 0.4072 0.7498; 0.0004 0.6734 0.2531; 0.1671 0.9325 0.2474; 0.0007 0.4956 0.5113; 0.9855 0.6701 0.7487; 0.1697 0.9428 0.7511; 0.3313 0.1654 0.2532; 0.4984 0.3987 0.2487; 0.5011 0.2396 0.5180; 0.3397 0.4896 0.9969; 0.5065 0.7669 0.9863; 0.4935 0.9325 0.2494; 0.5051 0.7610 0.5127; 0.4909 0.9264 0.7548; 0.8295 0.2349 0.9970; 0.6623 0.1564 0.2509; 0.6629 0.9967 0.4988; 0.8313 0.2437 0.5064; 0.6703 0.1571 0.7473; 0.8238 0.4105 0.7492; 0.6589 0.5034 0.9874; 0.8335 0.9245 0.2438; 0.6670 0.4997 0.5150; 0.8285 0.7545 0.5032; 0.6635 0.6693 0.7596; 0.8269 0.9179 0.7603", "Be": "0.1749 0.4004 0.2571; 0.3359 0.0060 0.0031; 0.3432 0.0145 0.5111; 0.3226 0.1580 0.7520; 0.5061 0.4148 0.7581; 0.3602 0.6536 0.7664; 0.6663 0.9923 0.0036; 0.8285 0.7641 0.0000", "Zr": "0.0020 0.4971 0.9851; 0.1628 0.7647 0.9651; 0.1729 0.7645 0.5138; 0.4973 0.2366 0.9664; 0.3303 0.6638 0.2237; 0.3390 0.4923 0.5008; 0.8365 0.4104 0.2496; 0.6698 0.6748 0.2328", "N": "0.9988 0.0052 0.1921; 0.1644 0.2524 0.1971; 0.9960 0.1681 0.4440; 0.1551 0.4088 0.4412; 0.9930 0.0035 0.6940; 0.1695 0.2460 0.6930; 0.9982 0.1701 0.9432; 0.1826 0.4040 0.9400; 0.0128 0.5086 0.1963; 0.1544 0.7637 0.1943; 0.9942 0.6630 0.4499; 0.1622 0.9333 0.4412; 0.0001 0.4977 0.7092; 0.1589 0.7598 0.7256; 0.9749 0.6746 0.9391; 0.1651 0.9426 0.9425; 0.3298 0.0061 0.1863; 0.5015 0.2404 0.1896; 0.3374 0.1670 0.4457; 0.5198 0.4037 0.4418; 0.3330 0.0087 0.6838; 0.5035 0.2516 0.7130; 0.3161 0.1519 0.9335; 0.5013 0.4237 0.9342; 0.3306 0.4768 0.1985; 0.4977 0.7708 0.1823; 0.3483 0.6733 0.4378; 0.4944 0.9201 0.4443; 0.3377 0.5052 0.7059; 0.4934 0.7483 0.7057; 0.3466 0.6593 0.9607; 0.4942 0.9285 0.9448; 0.6653 0.9974 0.1909; 0.8318 0.2345 0.1913; 0.6674 0.1637 0.4464; 0.8330 0.4161 0.4602; 0.6647 0.9950 0.6891; 0.8336 0.2477 0.6959; 0.6815 0.1437 0.9382; 0.8176 0.4044 0.9487; 0.6534 0.4911 0.1840; 0.8483 0.7598 0.1881; 0.6648 0.6659 0.4491; 0.8321 0.9161 0.4398; 0.6631 0.5013 0.7048; 0.8255 0.7521 0.6926; 0.6714 0.6729 0.9572; 0.8288 0.9134 0.9503"}}, "run_times": ["one phase's search with PET-MAD, and its r²SCAN+rVV10 relaxations in our DFT code, 2 runs (96 atoms): 136 to 251 s each on 8 vCPUs (Intel Xeon).", "r²SCAN+rVV10 relaxations and responses to fields and strains, for 1 phase, in our DFT code (96 atoms): 1,862 s on 16 vCPUs (Intel Xeon).", "the phases relaxed again in r²SCAN, in our DFT code, with steps from PET-MAD (96 atoms): 66 s on 8 vCPUs (Intel Xeon).", "r²SCAN relaxations and responses to fields and strains, for 1 phase, in our DFT code (96 atoms): 874 s on 16 vCPUs (Intel Xeon).", "the phases relaxed again in PBEsol, in our DFT code, with steps from PET-MAD (96 atoms): 70 s on 8 vCPUs (Intel Xeon).", "PBEsol relaxations and responses to fields and strains, for 1 phase, in our DFT code (96 atoms): 322 s on 16 vCPUs (AMD EPYC).", "the phases relaxed again in LDA, in our DFT code, with steps from PET-MAD (96 atoms): 83 s on 8 vCPUs (Intel Xeon).", "LDA relaxations and responses to fields and strains, for 1 phase, in our DFT code (96 atoms): 492 s on 16 vCPUs (Intel Xeon).", "HSE06 relaxations and responses to fields and strains, for 1 phase, in our DFT code (96 atoms): 4,672 s on 16 vCPUs (AMD EPYC)."]}